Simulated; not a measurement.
{"fragment": "Al(iPr-amd)", "formula": "AlC8H17N2", "abbreviations": {"iPr-amd": "N,N'-diisopropylacetamidinate, C8H17N2"}, "face": "θ-CuAl₂(101)", "about": "Part of a network of reactions for the thermal atomic layer deposition of CuAl2 on itself. The slab was cut from the crystal at rev-vdW-DF2's lattice (a = 6.044, c = 4.870 Å), and is 6.3 Å thick, with its lowest 42% of atoms held and Al and Cu outermost. In rev-vdW-DF2 its surface energy is 20% above that of the lowest face that was tried, (001), at chemical potentials midway between those of the film's equilibria with its two neighbouring solids. In rev-vdW-DF2's tests of this slab with Cl, CO and an adatom, a finer k-mesh than the energies' moved an energy of adsorption by up to 0.03 eV (2.5%), a wider cell (where the site was the same) by 0.01 eV (1.1%), and more held layers by 0.11 eV (10.4%), where the percentages are of those energies' mean size. By rev-vdW-DF2's static energies this ending would take up more Al even at the film's Al-poor limit, so a lone fragment here binds to a face that would probably be partly covered. The film is taken to be this form of the crystal, though it may grow in another, or be amorphous.", "method": "Plane-wave PAW DFT. rev-vdW-DF2 made the structures and vibrations, from starts that learned potentials proposed, and r²SCAN+rVV10, optB88-vdW and RPBE are single points on those structures. optB88-vdW is close kin to rev-vdW-DF2, so their agreement shows little, and RPBE has no dispersion, so it binds large fragments too weakly. A star marks what is adsorbed. Each fragment is alone in its cell on a clean face, where a film that grows is crowded and rough. Energies are electronic, with no zero-point energy unless they say so. The slab is Al64Cu32, with its lowest 40 atoms held, in a cell of 1.88 nm² by 25 Å, with a dipole correction. Its k-mesh is 2×2 shifted for structures and 2×2 shifted for energies, which are extrapolated from a Gaussian smearing of 0.2 eV. Each energy had a search for lower electronic states. rev-vdW-DF2's also tested for a magnet, and the other methods have spin only where it found one. Free molecules and solids were relaxed in rev-vdW-DF2 too, in cells and meshes of their own, and each method has one cutoff for them and the slab. Atoms count as bonded within 1.22 times the sum of their covalent radii plus 0.1 Å, and hollows of different stacking aren't told apart. Wavenumbers are with the slab held still, so by the reduced mass the stretch of a bond to one of its atoms is too low, by up to about half where that atom is much the lighter.", "search": "The learned potential PET-MAD relaxed 112 starts, which were made by docking it at random sites. It then tried 96 changes to the lowest. Another learned potential relaxed 144 more starts. DFT relaxed 4 of the proposed structures.", "known_errors": ["Against 9 binding energies of H, O and small molecules on Ru, Rh and Ir, derived from measurements, the mean absolute error was 0.33 eV (29% of the mean size) in rev-vdW-DF2, 0.49 (43%) in r²SCAN+rVV10, 0.33 (29%) in optB88-vdW and 0.29 (25%) in RPBE. In rev-vdW-DF2, all of them were too strong. RPBE's error is mostly that of NH₃ and two alkanes, which it binds too weakly or not at all. In rev-vdW-DF2, 7 differences between them of over 0.2 eV (0.61 on average) were 25% off, and 100% had the right sign. So rev-vdW-DF2 missed our pass mark (0.2 eV and 25%, with differences under 50% off and 85% right in sign). Trends between faces are barely tested. No measured case had a halogen, a precursor or a large ligand, or was on Mo or a compound.", "In all 26 whole reactions that were checked against tabulated enthalpies (of metal halides, carbonyls and RuO₄), all four methods put the way from the gaseous precursor to the film too far uphill, by a mean 1.6 to 1.9 eV a molecule (47% to 57% of the mean size). Their spread doesn't show this error, and how it's shared among the steps is unknown.", "A random 75 early fragments were searched again, about three times as hard and from another seed. In rev-vdW-DF2 that found a state over 0.1 eV lower (3% of a mean formation energy) in 6 of them, by at most 0.8 eV. The larger ones among them had had about 50 to 65 starts on PET-MAD, where later ones have 112."], "formation_energy_eV": {"reaction": "Al(solid) + 8 CH4(g) + 2 NH3(g) → Al(iPr-amd)* + 10.5 H2(g)", "rev-vdW-DF2": 5.0, "r²SCAN+rVV10": 5.82, "optB88-vdW": 4.74, "RPBE": 7.6, "range": "2.86 eV, 49% of their mean size (1.08 eV without RPBE)", "signs": "agree"}, "in_rev-vdW-DF2": {"bonded": "Al to 3 Al and 1 Cu", "bonds_to_the_slab_Å": {"Al1–Cu(s)": [2.54], "Al1–Al(s)": [2.75, 2.91, 3.1]}, "own_bonds_Å": {"Al1–C6": 2.38, "C2–C6": 1.5, "Al1–N7": 1.95, "C6–N7": 1.34, "N7–C8": 1.46, "C8–C10": 1.53, "C8–C14": 1.53, "Al1–N18": 1.94, "C6–N18": 1.34, "N18–C19": 1.46, "C19–C21": 1.53, "C19–C25": 1.53}, "bader_charge_e": 0.54, "bader_charges_e": {"Al1": 1.46, "C2": 0.02, "C6": 0.98, "N7": -1.37, "C8": 0.38, "C10": 0.02, "C14": 0.02, "N18": -1.36, "C19": 0.39, "C21": 0.02, "C25": 0.02}, "work_function_eV": {"clean": 4.58, "with_it": 3.75}, "d_band_centre_of_the_bonded_atoms_when_clean_eV": -3.3, "largest_move_of_a_slab_atom_Å": 0.43, "wavenumbers_cm-1": "29 36 40 66 69 77 79 90 109 120 158 167 194 210 226 231 241 258 270 286 372 393 412 432 449 482 527 572 668 782 820 862 897 898 913 922 925 999 1009 1068 1110 1116 1120 1148 1158 1229 1291 1299 1327 1336 1344 1346 1348 1364 1367 1408 1423 1425 1428 1429 1438 1441 1444 1448 1448 1455 1495 2846 2901 2928 2932 2938 2942 2956 2993 3000 3005 3006 3008 3010 3011 3012 3017 3095", "poses_and_their_eV_above_it_on_the_structures_mesh": [["Al to 3 Al and 1 Cu", 0.0], ["Al to 5 Al and 1 Cu; N to 1 Al", 0.03], ["Al to 4 Al and 1 Cu; N to 1 Al", 0.08]], "structure_Å": "Al1 0.00 0.00 1.38; C2 -0.12 0.56 5.21; H3 0.79 0.16 5.67; H4 -0.22 1.61 5.49; H5 -0.97 0.00 5.63; C6 -0.08 0.38 3.72; N7 -0.20 1.33 2.79; C8 -0.58 2.73 2.97; H9 -0.68 3.11 1.93; C10 0.51 3.57 3.63; H11 1.47 3.44 3.10; H12 0.67 3.32 4.69; H13 0.25 4.64 3.57; C14 -1.96 2.90 3.62; H15 -1.97 2.61 4.68; H16 -2.71 2.30 3.08; H17 -2.27 3.96 3.56; N18 0.09 -0.82 3.14; C19 0.41 -2.04 3.86; H20 -0.01 -1.97 4.88; C21 1.93 -2.22 3.98; H22 2.38 -2.31 2.98; H23 2.18 -3.13 4.55; H24 2.40 -1.36 4.49; C25 -0.24 -3.24 3.18; H26 0.17 -3.38 2.16; H27 -1.33 -3.11 3.09; H28 -0.04 -4.17 3.74; Al(s) -0.23 -2.27 -0.73; Cu(s) 1.81 -0.82 -0.20; Al(s) 1.93 1.66 -0.03; Al(s) -2.37 0.08 -0.02"}, "run_times": ["a search for a fragment's poses with the learned potential PET-MAD (124 atoms): 849 s on 16 vCPUs (AMD EPYC).", "relaxations with a learned potential, and not DFT (124 atoms): 29 s on one shared H100.", "rev-vdW-DF2 relaxation of a slab, 5 runs (96 to 124 atoms): 142 to 1,174 s each on 16 vCPUs (AMD EPYC, Intel Xeon).", "rev-vdW-DF2 single point on a slab, with a search for lower electronic states, 4 runs (96 to 124 atoms): 40 to 290 s each on 16 vCPUs (AMD EPYC, Intel Xeon).", "r²SCAN+rVV10 single point on a slab, with a search for lower electronic states, 2 runs (96 to 124 atoms): 136 to 285 s each on 16 vCPUs (Intel Xeon).", "optB88-vdW single point on a slab, with a search for lower electronic states, 2 runs (96 to 124 atoms): 31 to 56 s each on 16 vCPUs (AMD EPYC, Intel Xeon).", "RPBE single point on a slab, with a search for lower electronic states, 2 runs (96 to 124 atoms): 27 to 41 s each on 16 vCPUs (AMD EPYC).", "rev-vdW-DF2 force constants of an adsorbate by finite differences in the DFT code, 5 runs (124 atoms): 715 to 2,562 s each on 16 vCPUs (AMD EPYC, Intel Xeon)."]}